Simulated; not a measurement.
{"formula": "HoTm2YN4", "space_group": "P2/m", "property": "band gap", "method": {"name": "HSE06, without phonons or spin–orbit coupling", "program": "our DFT code", "known_error": "In our tests on six semiconductors with 4f electrons in the core, HSE06's gap was narrower than the measured one, mostly an edge of absorption, by 0.35 eV on average and by up to 0.6."}, "notes": ["Real 4f levels can lie within the gap, and absorb light below it.", "Coordinates of k are in the reciprocal axes of the conventional cell.", "The remaining notes are on the crystal's structure and ground state.", "Ho and Tm are calculated as trivalent, with their 4f electrons held in the core, so those moments and levels are left out. Their PAW files are pslibrary's, regenerated with an added f projector that was set by agreement with VASP.", "Tm's empty 4f level may really lie below the conduction band, and narrow the gap."], "structure": {"cell": {"a": 5.913, "b": 3.414, "c": 5.914, "beta": 109.47}, "sites": [["Ho", "1a", 0, 0, 0], ["Tm", "1f", 0, 0.5, 0.5], ["Tm", "1g", 0.5, 0, 0.5], ["Y", "1e", 0.5, 0.5, 0], ["N", "2m", 0.2477, 0, 0.7457], ["N", "2n", 0.2504, 0.5, 0.2536]], "relaxed_in": "r²SCAN", "starting_structure": "a calculated one from the Alexandria database"}, "values": {"band_gap_eV": 0.99, "gap_type": "direct", "valence_top_at": "Γ", "conduction_bottom_at": "Γ", "least_direct_gap_eV": 0.99}, "ground_state": {"method": "r²SCAN", "program": "our DFT code", "energy_above_hull_meV_per_atom": 6, "band_gap_eV": 0.5, "magnetic_order_without_4f_moments": "none"}, "notes_on_the_results": {"notes": ["The conduction bands are as low at the zone-boundary point k = (0.5, 0.5, −0.5), to within 0.01 eV."]}, "run_times": {"this_property": ["Our DFT code, HSE06 single point with band energies (8 atoms, 128 k-points, bands at 2 k-points): 71 s on 16 vCPUs (Intel Xeon)."]}}